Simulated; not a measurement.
{"formula": "Hf3Cu2Zn7", "space_group": "R-3m", "property": "electric field gradients and quadrupole couplings", "method": {"name": "r²SCAN", "program": "dft", "known_error": "In our tests on 74 crystals, none a known magnet or with a U, 83 quadrupole couplings lay typically 10% from the measured ones, but small ones can be far off, and in four salts with nearly degenerate d orbitals Fe's Mössbauer splittings were mostly 1.6 to 3 times too large."}, "notes": ["The gradients are for atoms at rest. Vzz is the tensor's principal value of largest size. A coupling is the size of eQVzz/h, for the isotope's tabulated quadrupole moment Q (Stone, IAEA, INDC(NDS)-0833, 2021). A site's number counts its element's sites in the structure's order.", "Spin–orbit coupling is left out, which can move the gradients at and beside Hf. In our tests it moved some heavy elements' by next to nothing, and Bi's in Bi₂Se₃ by over half.", "The gradients are those of the magnetic state, whose order, uneven filling of the orbitals or slight distortion can give a site a gradient or an asymmetry that the structure's symmetry forbids. Where it makes a site's atoms differ, the largest is given. An NQR line leaves out the hyperfine field of that order, which would split it.", "The remaining notes are on the crystal's structure and ground state.", "r²SCAN can give a metal moments that are too large, or that the real one lacks, and can choose the wrong order."], "values": {"sites": {"Hf1": {"Vzz_1e21_V_per_m2": -0.92, "asymmetry": 0.0, "isotope": "177Hf", "quadrupole_coupling_size_MHz": 74.9, "highest_NQR_line_MHz": 16.1}, "Hf2": {"Vzz_1e21_V_per_m2": 3.79, "asymmetry": 0.0, "isotope": "177Hf", "quadrupole_coupling_size_MHz": 309, "highest_NQR_line_MHz": 66.1}, "Cu": {"Vzz_1e21_V_per_m2": -2.02, "asymmetry": 0.0, "Vzz_axis": "along c", "isotope": "63Cu", "quadrupole_coupling_size_MHz": 10.7, "highest_NQR_line_MHz": 5.37}, "Zn1": {"Vzz_1e21_V_per_m2": 3.73, "asymmetry": 0.0, "isotope": "67Zn", "quadrupole_coupling_size_MHz": 11.0, "highest_NQR_line_MHz": 3.3}, "Zn2": {"Vzz_1e21_V_per_m2": 2.07, "asymmetry": 0.57, "isotope": "67Zn", "quadrupole_coupling_size_MHz": 6.12, "highest_NQR_line_MHz": 1.74}}}, "structure": {"cell": {"a": 5.086, "c": 24.414}, "sites": [["Hf", "3a", 0, 0, 0], ["Hf", "6c", 0, 0, 0.1429], ["Cu", "6c", 0, 0, 0.3346], ["Zn", "3b", 0, 0, 0.5], ["Zn", "18h", 0.1639, 0.8361, 0.2513]], "relaxed_in": "r²SCAN", "starting_structure": "a calculated one from the Alexandria database"}, "ground_state": {"method": "r²SCAN", "program": "dft", "energy_above_hull_meV_per_atom": 28, "magnetic_order": "ferromagnetic"}, "notes_on_the_results": {"notes": ["By Löwdin's projections, Cu's d orbitals hold 9.76 electrons, and dxy + dx²−y² − (dxz + dyz)/2 − dz² is −0.03, with z along the axis of Vzz. These counts move charge from anions to cations, so they compare only between sites with like neighbours, and to about 0.03 electron. A positive imbalance makes Vzz more positive, but uneven p orbitals, which aren't counted, often outweigh it.", "At Hf1, Hf2, Zn1 and Zn2, a coarser mesh of k-points may change the gradient by up to a quarter, or by 0.04 × 10²¹ V/m² where it is small."]}, "run_times": {"this_property": ["r²SCAN single point with electric field gradients, 2 runs (12 atoms, spin-polarised): 42 s (500 k-points) and 1.8 min (1,323 k-points) on 16 vCPUs (Intel Xeon).", "r²SCAN single point (12 atoms, 784 k-points, spin-polarised): 90 s on 16 vCPUs (Intel Xeon).", "Together these used 64 vCPU-minutes."]}}